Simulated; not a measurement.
{"formula": "AcBi3S6", "space_group": "P2_1/m", "property": "point defect", "of": {"defect": "Mn on Bi's site", "site": ["Bi", "2e", 0.3445, 0.25, 0.9042]}, "method": {"name": "HSE06 supercell at one k-point, with the atoms held where r²SCAN+rVV10 left them after a search in PBEsol, and corrected for its size", "program": "VASP 6.6.1, with our DFT code for the band gap and the permittivities, and pydefect 0.10.1 for the correction", "known_error": "Twelve levels of V to Ni in five semiconductors, none an oxide or halide, lay 0.2 eV too near the valence band on average and up to 0.75."}, "notes": ["Charges from +5 to −2 were calculated, in a supercell of 60 atoms whose images lie 11.6 Å apart. There, at one mean-value k-point, away from Γ, VASP relaxed 51 defect structures with PBEsol, and then, with r²SCAN+rVV10, the best at each charge that the defect held. A relaxation stops, often at its first step in the second functional, once it is predicted to gain under 4 meV more in the first or 8 meV in the second, and that gain is counted. One that runs out of steps may have up to 50 meV left. The size correction (after Kumagai and Oba) uses a static permittivity of 22 to 51 by axis. Of three sites it is on the one that is lowest at a charge of +4, by 0.02 and 0.16 eV in PBEsol. Its other charges were started only there, and on another site its levels may differ.", "Only the nearest neighbours are listed, so longer bonds may be left out.", "The remaining notes are on the crystal's structure and ground state.", "Without spin–orbit coupling, the gap in r²SCAN+rVV10 of a compound of Pb, Bi or Po can be far wider than the real one, as it is in PbTe and Bi₂Te₃.", "With spin–orbit coupling a gap in r²SCAN+rVV10 is usually too narrow, so it needn't be nearer the real one than the gap without."], "caution": "Some of these results are doubtful; see the notes after them.", "values": {"host_band_gap_eV": 2.04, "stable_charges": [3, 0, -1], "transition_levels": [{"charges": "+3/0", "above_valence_band_eV": 0.17, "below_conduction_band_eV": 1.87}, {"charges": "0/-1", "above_valence_band_eV": 0.49, "below_conduction_band_eV": 1.55}]}, "structure": {"cell": {"a": 11.604, "b": 4.088, "c": 11.766, "beta": 107.63}, "sites": [["Bi", "2e", 0.0551, 0.25, 0.1645], ["Bi", "2e", 0.3445, 0.25, 0.9042], ["Bi", "2e", 0.814, 0.25, 0.5206], ["Ac", "2e", 0.4545, 0.25, 0.3059], ["S", "2e", 0.0256, 0.25, 0.3835], ["S", "2e", 0.0996, 0.25, 0.9259], ["S", "2e", 0.3816, 0.25, 0.5353], ["S", "2e", 0.5745, 0.25, 0.8969], ["S", "2e", 0.6994, 0.25, 0.2486], ["S", "2e", 0.7572, 0.25, 0.7247]], "relaxed_in": "r²SCAN+rVV10", "starting_structure": "a calculated one from the Open Quantum Materials Database"}, "ground_state": {"method": "r²SCAN+rVV10", "program": "our DFT code", "energy_above_hull_meV_per_atom": 0, "magnetic_order": "none"}, "notes_on_the_results": {"notes": ["VASP then ran HSE06 on seven of the defect's structures and on the perfect cell, with the atoms held. Those are the states that were stable in r²SCAN or might become so, with any other spin that lay lowest in PBEsol but that neither of the two could hold, and the hybrid hasn't tested any other charge. The valence-band top is the perfect cell's highest level, moved by r²SCAN's step from its k-point to the true top, and the gap of 2.0 eV is HSE06's by our DFT code. These values leave out spin–orbit coupling, which narrows the ground state's gap by 0.62 eV.", "As the Fermi level rises through the gap, the defect's charge goes from +3 to 0, then −1. (+3/0) lies 0.17 eV above the valence-band top and 1.87 eV below the conduction-band bottom. It takes more than one electron at once (negative U), and there the charge +2 lies 0.38 eV higher and +1 lies 0.14 eV higher. (0/−1) lies 0.49 eV above the valence-band top and 1.55 eV below the conduction-band bottom.", "Counting from the valence-band top, the study from r²SCAN+rVV10's energies, in the same gap, has (+3/+1) at 0.17 eV; (+1/0) at 0.46 eV; (0/−1) at 0.81 eV.", "At a charge of +3, with three unpaired electrons and 84% of the atoms' spin on one Mn, it has 4 S at 2.19 to 2.33 Å, where Bi had 6 S at 2.67 to 3.03 Å (of which 2 S are now 3.42 to 3.51 Å away), and lies 0.4 Å off the site, and one S atom has moved 2.4 Å off its site, and two S have formed a bond of 2.08 Å. At a charge of 0, with four unpaired electrons and 90% of the atoms' spin on one Mn, it has 4 S at 2.34 to 2.48 Å, where Bi had 6 S at 2.67 to 3.03 Å (of which 2 S are now 3.42 Å away), and lies 0.5 Å off the site. At a charge of −1, with five unpaired electrons and 97% of the atoms' spin on one Mn, it has 6 S at 2.54 to 2.94 Å, where Bi had 6 S at 2.67 to 3.03 Å.", "In HSE06 some of the charge is in a band at a charge of −2, so that state is left out.", "Where Mn has a partly filled d or f shell, its levels are less sure, since its structures and spins come from semilocal functionals, and a hybrid too can misplace such a shell. That near the valence-band top, and at so high a charge, (+3/0) may not lie in the gap at all, given the error of the correction for the cell's size.", "In r²SCAN another spin lay about as low at a charge of +3. The hybrid may not have been run with that spin, so such a charge may be more stable than it seems here."]}, "run_times": {"this_property": ["Our DFT code, r²SCAN single point, 2 runs (20 atoms): 63 s (18 k-points) and 72 s (84 k-points) on 4 vCPUs (Intel Xeon).", "Our DFT code, r²SCAN single point with band energies, 3 runs (20 atoms, 18 k-points): from 47 s (bands at 35 k-points) to 75 s (bands at 67 k-points) on 4 vCPUs (Intel Xeon), summing to 3.2 min.", "Our DFT code, r²SCAN single point with band energies (20 atoms, 48 k-points, bands at 4 k-points): 26 s on 16 vCPUs (Intel Xeon).", "Our DFT code, HSE06 single point with band energies (20 atoms, 15 k-points, bands at 3 k-points): 1.9 min on 32 vCPUs (Intel Xeon).", "Our DFT code, r²SCAN DFPT Γ-point phonons, permittivity and Born charges with their ground state (20 atoms, 36 k-points, 144-point k-mesh for the field's response in a reduced basis): 36 min on 16 vCPUs (Intel Xeon).", "Our DFT code, r²SCAN DFPT permittivity and Born charges with their ground state (20 atoms, 120 k-points, 384-point k-mesh for the field's response in a reduced basis): 20 min on 16 vCPUs (Intel Xeon).", "pydefect, finite-size charge corrections, 61 runs: 1 to 4 s each on 4 vCPUs, summing to 2.4 min.", "Its runs, timed or not, include those on the perfect crystal, and the semilocal search for the defect's structures."]}}